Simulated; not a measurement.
{"formula": "Fe2Rh4Ir3", "space_group": "C2/m", "property": "Mössbauer parameters", "of": {"nucleus": "193Ir"}, "method": {"name": "r²SCAN", "program": "dft", "known_error": "These runs use the DFT code's usual PAW data, as the ground state did."}, "notes": ["The hyperfine field rests on the calculated magnetic order, leaves out its orbital and dipolar parts, which can be as large, and isn't given as a value. It has hardly been tested at this nucleus, and may be several times off.", "Spin–orbit coupling is left out, which can move the gradients at and beside Ir. In our tests it moved some heavy elements' by next to nothing, and Bi's in Bi₂Se₃ by over half.", "The gradients are those of the magnetic state, whose order, uneven filling of the orbitals or slight distortion can give a site a gradient or an asymmetry that the structure's symmetry forbids.", "Where the asymmetry is near 1, the signs and Vzz's axis say little.", "The remaining notes are on the crystal's structure and ground state.", "r²SCAN puts the magnetic metals Cr, Fe and Co too low in energy beside many of their compounds, so one that has been made can seem unstable, most of all where that element is among its competing phases.", "r²SCAN can give a metal moments that are too large, or that the real one lacks, and can choose the wrong order."], "values": {"sites": {"Ir1": {"isomer_shift_mm_per_s": 0.76, "quadrupole_splitting_mm_per_s": -0.67, "Vzz_1e21_V_per_m2": -4.37, "asymmetry": 0.09, "Vzz_axis": "towards a neighbouring Rh", "contact_hyperfine_field_T": null}, "Ir2": {"isomer_shift_mm_per_s": 0.56, "quadrupole_splitting_mm_per_s": -0.54, "Vzz_1e21_V_per_m2": -3.1, "asymmetry": 0.94, "Vzz_axis": "at 60° to its shortest bond (to Fe)", "contact_hyperfine_field_T": null}}, "mean_isomer_shift_mm_per_s": 0.63}, "structure": {"cell": {"a": 8.477, "b": 3.794, "c": 8.031, "beta": 108.55}, "sites": [["Fe", "4i", 0.3346, 0, 0.7785], ["Rh", "4i", 0.0003, 0, 0.6708], ["Rh", "4i", 0.333, 0, 0.1108], ["Ir", "2a", 0, 0, 0], ["Ir", "4i", 0.3345, 0, 0.4481]], "relaxed_in": "r²SCAN", "starting_structure": "a calculated one from the Alexandria database"}, "ground_state": {"method": "r²SCAN", "program": "dft", "energy_above_hull_meV_per_atom": 20, "magnetic_order": "antiferromagnetic"}, "notes_on_the_results": {"notes": ["The parameters are for atoms at rest. Velocities are for the γ ray of 73 keV. The splitting has the sign of eQVzz, for the ground level's tabulated quadrupole moment Q of +751 mb (Stone, IAEA, INDC(NDS)-0833, 2021). A site's number counts its element's sites in the structure's order.", "At Ir1 the calculation gives a contact hyperfine field of zero.", "At Ir2 the calculation gives a contact hyperfine field of size 9.7 T.", "By Löwdin's projections in the DFT code, Ir1's d orbitals hold 7.92 electrons, and dxy + dx²−y² − (dxz + dyz)/2 − dz² is +0.03, with z along the axis of Vzz; Ir2's d orbitals hold 7.91 electrons, and dxy + dx²−y² − (dxz + dyz)/2 − dz² is +0.07, with z along the axis of Vzz. These counts move charge from anions to cations, so they compare only between sites with like neighbours, and to about 0.03 electron. A positive imbalance makes Vzz more positive, but uneven p orbitals, which aren't counted, often outweigh it.", "The isomer shift is against Ir metal, from the density at the nucleus by a straight line that is fitted to the measured shifts of 7 sites. So few sites make the known error itself unsure, and five of them are complex ions, which we calculated in salts of our own choice."]}, "run_times": {"this_property": ["r²SCAN single point with electric field gradients (9 atoms, 3,456 k-points, spin-polarised): 6.9 min on 16 vCPUs (Intel Xeon).", "r²SCAN single point with electric field gradients on a coarser k-mesh as a check (9 atoms, 1,701 k-points, spin-polarised): 3.6 min on 16 vCPUs (Intel Xeon).", "r²SCAN single point (9 atoms, 735 k-points, spin-polarised): 2.2 min on 16 vCPUs (AMD EPYC).", "Together these used 3.4 vCPU-hours."]}}